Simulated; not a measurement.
{"formula": "NaYSiS4", "space_group": "P2_1", "property": "lattice thermal conductivity", "of": {"temperature_K": 600}, "method": {"name": "the phonons' Boltzmann equation with three-phonon, four-phonon and isotope scattering, and wave-like tunnelling between branches, on forces from r²SCAN", "program": "The DFT code, phono3py 4.13 and FourPhonon 1.3, with our own scripts for the force constants", "known_error": "In our tests near 300 K, some in PBEsol, crystals that were too anharmonic for this method or had imaginary modes came out at 0.3 to 4 times the measured value."}, "notes": ["The crystal is taken as perfectly ordered, and any mixing of its elements on one kind of site, as in a solid solution, would usually lower the conductivity, and greatly if their masses differ widely.", "An element's sites are numbered in the order in which the structure lists them.", "Wavevectors q are in the reciprocal axes of the conventional cell.", "The remaining notes are on the crystal's structure and ground state.", "The gap in r²SCAN is typically 20 to 30% too narrow, by our tests."], "caution": "Some of these results are doubtful; see the notes after them.", "structure": {"cell": {"a": 6.387, "b": 6.608, "c": 7.822, "beta": 106.34}, "sites": [["Na", "2a", 0.2365, 0, 0.4375], ["Y", "2a", 0.2742, 0.9744, 0.9472], ["Si", "2a", 0.268, 0.4375, 0.1875], ["S", "2a", 0.0642, 0.4219, 0.3548], ["S", "2a", 0.0794, 0.3846, 0.9203], ["S", "2a", 0.466, 0.7023, 0.2225], ["S", "2a", 0.4882, 0.7085, 0.7579]], "relaxed_in": "r²SCAN", "starting_structure": "a guess, made by putting other elements into another crystal's structure, and relaxing or resizing it with learned potentials"}, "values": {"conductivity_W_per_m_K": null}, "ground_state": {"method": "r²SCAN", "program": "dft", "energy_above_hull_meV_per_atom": 0, "magnetic_order": "none"}, "notes_on_the_results": {"notes": ["The conductivity isn't settled, since at 600 K the calculated widths of its phonons are on average 16.5% of their frequencies, counting none as over 100%, and we trust this perturbation theory only up to 8%. Without four-phonon scattering, whose calculated rates are unsure once they are so high, the mean width would be 8.0%. The fitted force constants give no imaginary phonon.", "The solution itself came to 0.51 W/(m K), as a mean over directions. That and the figures below may be far off, and count as no values. In our tests, crystals that were too anharmonic mostly came out at 0.4 to 0.9 times their measured conductivities, but CuI at 4 times. The force constants were fitted to the forces in 142 randomly displaced supercells, with Born charges found by perturbation theory with r²SCAN.", "By direction, the solution came to 0.68 W/(m K) along a, 0.56 along b and 0.35 along c, and its principal values are 0.30, 0.56 and 0.68. The lowest lies 4° from the normal to a and b.", "The heat capacity is 1.77 MJ/(m³ K). In displacements as large as classical thermal motion's, the cubic forces are 25% of the harmonic ones. The strongest bonds set that figure, which says little of a loosely held atom. Over all the modes, most of which carry little heat, the phonons' widths are on average 16.5% of their frequencies, and would be 8.0% without four-phonon scattering. Four-phonon collisions make 31% of the scattering of those that carry the heat.", "Half of the heat is carried by phonons below 39 cm⁻¹, and nine tenths below 304, in a spectrum that reaches 598 and whose widest gap runs from 411 to 503. Half is carried by free paths of over 3.4 nm, in modes that hold 0.64% of the heat capacity. Half is carried by phonons that are faster than 2.3 km/s, and half by those that live longer than 1.3 ps. These medians follow whichever modes still carry the heat, so more scattering can raise them. Those figures are of the mean over directions. In the worst one, half of the heat is carried by modes that hold 0.19% of the heat capacity, and the carriers' velocities have a median component that way of 1.5 km/s, and their lifetimes a median of 1.9 ps. In the best, those are 0.27%, 2.3 km/s and 1.5 ps.", "By frequency, in steps of 100 cm⁻¹ from zero, the shares of the heat are 75, 9, 6, 1, 0 and 9%. By branch, counted from the lowest at each wavevector, the first 6 carry 20, 25, 27, 1, 1 and 0%, and the other 36 together 26%.", "These are the 8 modes with the largest shares of the heat on this mesh of 567 wavevectors, each with its number of equivalent wavevectors, its frequency, speed and lifetime, and their joint share: branch 3 at q = (1/9, 0, 0), ×2, 32 cm⁻¹, 5.4 km/s, 6.8 ps, 7.0%; branch 3 at q = (1/9, 1/9, 0), ×4, 39 cm⁻¹, 4.7 km/s, 2.4 ps, 3.1%; branch 3 at q = (0, 1/9, 0), ×2, 27 cm⁻¹, 4.6 km/s, 4.3 ps, 3.0%; branch 3 at q = (1/9, 0, −1/7), ×2, 37 cm⁻¹, 5.1 km/s, 2.4 ps, 2.3%; branch 2 at q = (1/9, 1/9, 0), ×4, 25 cm⁻¹, 3.0 km/s, 4.2 ps, 2.2%; branch 2 at q = (0, 1/9, 1/7), ×4, 23 cm⁻¹, 2.6 km/s, 4.2 ps, 1.7%; branch 2 at q = (0, 1/9, 0), ×2, 15 cm⁻¹, 2.6 km/s, 7.5 ps, 1.7%; branch 3 at q = (0, 0, 1/7), ×2, 23 cm⁻¹, 3.6 km/s, 3.2 ps, 1.6%. The modes nearest Γ also stand for the longer waves that the mesh misses, so their shares, and those of the lowest frequencies, depend on the mesh. The four-phonon rates are sampled at random, so the lifetime and share of a mode that is scattered mostly that way can be far off.", "It would be 27% higher without four-phonon scattering, 1% higher with one isotope of each element, and the same by relaxation times, which treat every collision as resisting the flow. Tunnelling between modes gives 54% of it, or 0.28 W/(m K), which is left out of the shares of the heat above. Our own correction for the longest sound waves, which phono3py's mesh samples poorly, gives 7% of the conductivity. In grains of 100 nm, whose walls scatter every phonon, it is 0.50 W/(m K), or 98% as much. That includes 0.28 W/(m K) of tunnelling, which was calculated again with the walls' scattering added to the modes' widths. Of the heat in those grains, tunnelling aside, half is carried below 40 cm⁻¹ and nine tenths below 407, and the lowest three branches carry 69%. With tunnelling, the conductivity within such a grain is 0.65 W/(m K) along a, 0.54 along b and 0.34 along c. Tunnelling isn't calculated again for the mean values without four-phonon scattering and with one isotope of each element, but is held at 0.28 W/(m K).", "By the fitted force constants, the lowest optical mode at Γ is 70 cm⁻¹, with 78% of its kinetic energy on Na and 18% on S (16% on S1); and the lowest mode of the waves that double the cell, at q = (0, 0, 1/2), is 23 cm⁻¹, moving the atoms mostly along b, with 45% of its kinetic energy on S (12% on S4 and 12% on S3), 38% on Y and 11% on Si. Under 40 cm⁻¹ the fit can be off by tens of cm⁻¹, and can hide a weak instability. A mode can be low because its atoms are heavy, so these shares needn't show which atom is held most loosely.", "At 600 K its phonons are strongly damped. Heat then also shifts their frequencies, which is left out, and can change the value by a third or more.", "A separate calculation of its harmonic spectrum, by frozen waves, found no imaginary mode at its own wavevectors."]}, "run_times": {"this_property": ["Drawing of randomly displaced supercells: 2 s on 4 vCPUs (AMD EPYC).", "r²SCAN single point, 140 runs: from 6 s (56 atoms, 4 k-points) to 44 s (70 atoms, 2×2×2 k-mesh) on 16 vCPUs, summing to 40 min.", "r²SCAN single point, 6 runs (42 atoms, 6 k-points): 18 to 19 s each on 4 vCPUs (Intel Xeon), summing to 1.9 min.", "r²SCAN DFPT permittivity and Born charges with their ground state (14 atoms, 30 k-points, further k-points of its own for the field's response): 30 s on 16 vCPUs (Intel Xeon).", "phono3py and FourPhonon, phonon Boltzmann transport with three-phonon scattering and randomly sampled four-phonon processes, after a fit of force constants to given forces (14 atoms, 567 three-phonon q-points): 10 min on 16 vCPUs (AMD EPYC).", "Together these used 14 vCPU-hours."]}}